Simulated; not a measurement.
{"formula": "MnInCrSe3", "space_group": "Cmcm", "property": "plasma frequency and Fermi velocity", "method": {"name": "r²SCAN", "program": "The DFT code and BoltzTraP2 26.3.1", "known_error": "In our tests on 28 metals, its plasma frequencies missed the measured ones by 13% in the median and were mostly too high, most of all in the magnets Fe and FeSn, at 1.7 and 2.6 times the measured."}, "notes": ["BoltzTraP2 interpolated the bands from 396 irreducible k-points. The sums over the Fermi surface are at 300 K, without spin–orbit coupling. The plasma frequency is Drude's, unscreened. All electrons are taken to have one mean free path λ, which isn't calculated. Correlations that make electrons heavier are left out.", "These are the figures of the magnetic order that is given, and can change much with that order.", "The remaining notes are on the crystal's structure and ground state.", "Without a U, r²SCAN can turn an insulating sulfide or selenide with moments into a metal, as r²SCAN did GaV₄S₈ in our tests, though most such metals had no gap in HSE06 either.", "r²SCAN can give a metal moments that are too large, or that the real one lacks, and can choose the wrong order."], "caution": "The crystal's structure or ground state is in some doubt; see the notes after the results.", "values": {"plasma_frequency_eV": 2.5, "rms_fermi_velocity_1e5_m_per_s": 5.45, "resistivity_times_mean_free_path_1e-16_ohm_m2": 45.5, "lowest_plasma_frequency_eV": 1.67, "highest_plasma_frequency_eV": 3.59, "resistivity_times_mean_free_path_along_best_axis_1e-16_ohm_m2": 22.6, "resistivity_times_mean_free_path_along_worst_axis_1e-16_ohm_m2": 98.0, "spin_polarisation_of_current_percent": -4}, "structure": {"cell": {"a": 3.807, "b": 13.265, "c": 10.376}, "sites": [["Mn", "4c", 0, 0.4179, 0.25], ["In", "4c", 0, 0.7264, 0.25], ["Cr", "4a", 0, 0, 0], ["Se", "4c", 0, 0.0472, 0.25], ["Se", "8f", 0, 0.37, 0.0221]], "relaxed_in": "r²SCAN", "starting_structure": "a calculated one from the Open Quantum Materials Database"}, "ground_state": {"method": "r²SCAN", "program": "dft", "energy_above_hull_meV_per_atom": 105, "magnetic_order": "ferrimagnetic"}, "notes_on_the_results": {"notes": ["The plasma frequency is 3.59 eV along c, 1.74 along a and 1.67 along b, with a root mean square of 2.50.", "The resistivity times λ is 22.6 × 10⁻¹⁶ Ω m² along c, 87.3 along a and 98.0 along b, with a harmonic mean of 45.5.", "The mean plasma frequency is 1.73 eV for the majority spin and 1.80 eV for the minority spin, which add in squares. In these sums the two spins have 0.11 and 0.07 states per eV and atom, with root-mean-square velocities of 4.86 and 6.25 × 10⁵ m/s. With one relaxation time, the current's spin polarisation is 4%, in favour of the minority spin.", "The remaining notes are on the crystal's structure and ground state.", "The crystal's relaxation moved far from the starting structure."]}, "run_times": {"this_property": ["r²SCAN single point with band energies, 5 runs (12 atoms, 432 k-points, spin-polarised): from 32 s (bands at 66 k-points) to 58 s (bands at 396 k-points) on 16 vCPUs (AMD EPYC), summing to 3.8 min.", "BoltzTraP2, band interpolation and Boltzmann transport, 3 runs (12 atoms): from 4 s (8 bands, 66 irreducible k-points) to 4 s (8 bands, 396 irreducible k-points) on 4 vCPUs (AMD EPYC), summing to 12 s.", "Together these used 61 vCPU-minutes."]}}